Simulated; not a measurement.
{"material": "amorphous SiO₂/largely crystalline HfO₂ with an oxide layer of 75% Mo and 25% P", "family": "dipole layers between amorphous silica and largely crystalline hafnia", "design": {"dopant": "Mo", "codopant": "P", "share": 25}, "added_cations_1e14_per_cm2": {"Mo": 5.44, "P": 1.81}, "method": "Learned potentials made this structure. NEP89 quenched the two films, and PET-MAD relaxed them, and then, with every mass set to 25 u, melted the middle of the stack at 5000 K, held it at 3200 K for 4.5 ps, cooled it to 1400 K in 9 ps and then to 100 K, and relaxed it. r²SCAN at 500 eV (PAW, Γ point, dipole correction) then relaxed it for up to 12 steps, towards 0.12 eV/Å. Atoms tagged 0 stayed where the potentials put them, and those tagged 2 moved as one body. The undoped stacks' and crystalline oxides' values were calculated beforehand in the DFT code, with the same PAW files. A threshold shift is the vacuum step of a blank, which is the same stack with a layer of HfO₂, less this stack's. In trials with P alone, no chain of bonds joined the silica to the hafnia in 3 of 16 cells. The shift of such a cell is that of two separate faces with the oxide between them, and not of a bonded gate stack.", "check_against_measurements": "This method missed its check: for six elements, differences between mean shifts were 0.32 V off, where 0.25 was allowed and predicting no change gives 0.44. That supports a large change's direction, and not its size. The other quantities are unchecked. No measured shift was compared for Mo. No measured shift was compared for P.", "limits": "There is no silicon channel, gate metal or fixed charge, and the layer was put at the interface by hand. The potentials have no explicit long-range electrostatics. PET-MAD's energies favour large dipoles more than r²SCAN's do, so it probably exaggerates differences between layers. The slab's free faces can set its gap. The melt's height is fixed by an assumed volume for each oxide, which the added thickness mostly repeats.", "note": "This is one small glass. Its step scatters from glass to glass by 0.6 to 1.2 V, depending on the layer, so only the mean of many is a prediction. A state's shares are as the DFT code divides it among the atoms, and another division would give other shares.", "zero_of_the_shifts": "The blank only adds HfO₂ to HfO₂, which should shift nothing, yet its vacuum step lies 0.26 ± 0.05 V from that of the stack with no layer, for an unknown cause. So the zero of these shifts is unsure by about that much, and those from the blank were mostly more negative than the measured ones. This layer's mean shift is negative from the blank and positive from the stack with no layer, so the calculation doesn't show which way it moves a threshold.", "r2SCAN": {"vacuum_step_hafnia_less_silica_eV": -1.998, "slab_gap_eV": 2.576, "highest_filled_state_shares": {"Si": 0.0, "O": 0.95, "Hf": 0.05, "Mo": 0.0, "P": 0.0}, "lowest_empty_state_shares": {"Si": 0.01, "O": 0.38, "Hf": 0.0, "Mo": 0.6, "P": 0.0}, "threshold_shift_V": 0.305, "largest_force_left_eV_per_angstrom": 0.053, "dopants": {"Mo": {"effective_coordination_number": 4.02, "oxygen_bond_angstrom": 1.788, "share_of_its_oxygens_on_Si": 0.12, "share_of_its_oxygens_on_Hf": 0.54}, "P": {"effective_coordination_number": 3.93, "oxygen_bond_angstrom": 1.538, "share_of_its_oxygens_on_Si": 0.38, "share_of_its_oxygens_on_Hf": 0.25}}, "Si_O_Si_bridges": 43, "oxygens_on_one_Si": 10, "O_O_bonds": 0}, "structure_from_the_learned_potentials": {"cell_angstrom": [10.5, 10.5, 31.0], "elements": "Si O O O O O Si O O O O O Si Si O Si O O O Si O O O Si O Si Si Si O O Si Si O Si Si Si O O O Si Si O Si O O Si O O O O O Si O Si O O O O Si O Si O Si O O O O O O O O O O O O O O O Hf Hf O O O O O Hf Hf Hf Hf O O O O O O O Hf O Hf Hf O Hf O Hf Hf O O O O O Hf O O O O O O Hf O O O Hf O O Hf Hf O Hf O O Hf O Hf Hf O Hf O O O O O O Hf Hf O O Mo Mo O O O P O O Mo O O O O O O Mo O O Mo O O Mo O O O O O O P", "tags": "1101111100111111100001001000011101100010000010000010101010100010111001111112221212212121112122112122222122211121121221121211111222122122111222111111111111111111111111111111111", "positions_angstrom": [[9.627, 2.8, 11.606], [3.027, 10.296, 14.537], [5.498, 1.942, 7.92], [5.478, 7.522, 11.966], [8.211, 2.364, 12.23], [3.64, 7.821, 10.089], [2.522, 6.797, 9.547], [1.656, 5.296, 13.104], [8.62, 5.064, 6.821], [3.021, 6.167, 8.127], [1.787, 0.596, 12.459], [6.939, 4.518, 11.407], [5.011, 8.46, 10.71], [6.789, 3.134, 12.237], [8.256, 5.178, 15.09], [5.656, 4.469, 14.799], [3.503, 7.02, 13.812], [2.45, 4.68, 5.918], [6.457, 4.384, 8.149], [3.416, 8.642, 6.382], [3.221, 0.674, 7.56], [8.199, 5.85, 9.42], [1.993, 8.897, 7.177], [6.089, 3.212, 7.098], [8.376, 6.493, 12.112], [8.752, 9.887, 7.443], [2.376, 6.126, 6.612], [6.188, 8.374, 7.932], [5.011, 3.895, 6.095], [3.793, 1.481, 10.009], [2.631, 4.795, 11.894], [4.822, 1.034, 11.182], [9.232, 0.253, 6.143], [8.264, 5.341, 10.948], [2.596, 1.096, 15.487], [0.744, 7.982, 7.704], [3.233, 3.182, 7.913], [9.786, 8.64, 7.615], [1.116, 7.572, 9.238], [7.53, 5.58, 7.936], [8.826, 3.444, 6.722], [0.48, 1.343, 7.76], [0.002, 1.269, 6.201], [3.533, 9.895, 5.351], [2.219, 5.549, 10.532], [3.462, 3.5, 6.314], [7.404, 2.807, 6.25], [4.726, 8.61, 7.315], [8.807, 0.345, 8.762], [3.287, 2.171, 5.407], [5.897, 5.912, 14.016], [3.953, 1.818, 8.462], [0.138, 2.611, 12.838], [2.821, 0.724, 5.954], [2.469, 3.183, 11.852], [9.991, 2.781, 5.794], [5.88, 2.199, 11.306], [9.069, 2.975, 8.264], [4.77, 6.473, 12.96], [6.768, 6.92, 7.514], [9.789, 1.638, 8.821], [0.836, 6.633, 6.774], [1.677, 2.205, 12.873], [7.237, 9.408, 7.269], [5.325, 10.06, 10.867], [10.172, 1.897, 10.364], [9.545, 4.345, 11.119], [3.229, 7.18, 5.7], [1.272, 0.677, 5.44], [4.184, 5.166, 12.176], [6.276, 3.365, 13.757], [6.122, 8.253, 9.528], [0.917, 5.627, 21.863], [8.686, 5.456, 22.04], [10.299, 8.603, 17.74], [10.071, 5.392, 25.6], [2.014, 5.397, 25.639], [7.582, 3.649, 23.831], [8.545, 0.046, 20.963], [0.866, 0.142, 25.22], [7.505, 3.861, 19.001], [10.108, 3.641, 23.642], [2.015, 8.891, 25.639], [1.74, 7.986, 15.485], [4.815, 5.403, 25.581], [1.011, 10.259, 18.31], [3.446, 8.896, 24.104], [0.824, 3.547, 21.639], [2.386, 6.319, 20.585], [3.312, 9.297, 21.967], [4.817, 1.903, 25.582], [6.09, 8.994, 21.531], [10.108, 7.143, 23.643], [4.857, 7.148, 23.622], [3.858, 1.856, 21.976], [7.712, 1.12, 19.409], [8.699, 5.399, 24.127], [8.908, 8.808, 21.99], [8.698, 1.899, 24.126], [0.866, 7.144, 25.221], [7.584, 7.151, 23.831], [6.107, 0.151, 25.214], [4.816, 8.9, 25.578], [4.211, 3.422, 17.046], [0.867, 3.643, 25.221], [2.328, 0.143, 23.821], [4.856, 3.646, 23.626], [4.118, 4.149, 15.161], [1.777, 6.394, 18.644], [6.206, 2.528, 21.01], [6.108, 3.65, 25.214], [8.534, 1.797, 21.957], [3.963, 6.668, 16.934], [7.256, 5.401, 25.644], [5.087, 0.533, 19.529], [2.33, 3.646, 23.824], [10.071, 8.899, 25.598], [8.055, 4.575, 17.216], [7.932, 6.712, 17.381], [2.017, 1.892, 25.639], [4.153, 7.191, 20.16], [6.108, 7.151, 25.211], [4.706, 3.393, 19.15], [10.308, 10.31, 20.166], [5.425, 6.976, 21.575], [7.952, 3.79, 21.031], [9.351, 6.727, 19.691], [3.447, 1.896, 24.107], [7.258, 1.902, 25.649], [7.58, 0.152, 23.832], [4.464, 3.711, 21.24], [7.255, 8.902, 25.645], [3.446, 5.398, 24.106], [4.778, 10.495, 21.502], [2.327, 7.146, 23.82], [8.698, 8.902, 24.125], [1.172, 8.036, 21.012], [0.474, 3.271, 15.779], [6.159, 4.459, 16.383], [4.855, 0.149, 23.626], [10.075, 1.893, 25.595], [10.106, 0.139, 23.64], [9.992, 7.05, 21.62], [1.465, 10.288, 21.465], [10.168, 6.809, 14.268], [9.502, 0.668, 14.958], [2.39, 7.231, 17.146], [1.61, 7.01, 13.92], [2.24, 2.215, 14.373], [1.129, 1.639, 21.946], [10.164, 4.672, 17.59], [0.943, 4.374, 16.789], [2.272, 0.216, 19.756], [2.183, 3.817, 17.516], [8.836, 7.829, 18.425], [3.724, 1.623, 16.46], [9.84, 3.594, 20.45], [7.732, 7.979, 14.611], [7.883, 9.026, 19.238], [5.952, 2.106, 17.38], [1.344, 0.697, 16.443], [8.438, 6.58, 14.006], [1.214, 8.046, 12.683], [6.171, 5.146, 21.203], [6.132, 1.923, 19.104], [1.407, 5.653, 16.057], [4.163, 0.995, 12.689], [9.858, 1.727, 16.205], [2.492, 4.096, 20.574], [8.416, 2.754, 16.376], [3.787, 5.581, 22.051], [2.479, 8.906, 17.771], [9.844, 0.936, 17.802], [3.415, 9.136, 12.286], [3.091, 10.377, 12.976]]}, "structure_after_r2SCAN": {"cell_angstrom": [10.5, 10.5, 31.0], "elements": "Si O O O O O Si O O O O O Si Si O Si O O O Si O O O Si O Si Si Si O O Si Si O Si Si Si O O O Si Si O Si O O Si O O O O O Si O Si O O O O Si O Si O Si O O O O O O O O O O O O O O O Hf Hf O O O O O Hf Hf Hf Hf O O O O O O O Hf O Hf Hf O Hf O Hf Hf O O O O O Hf O O O O O O Hf O O O Hf O O Hf Hf O Hf O O Hf O Hf Hf O Hf O O O O O O Hf Hf O O Mo Mo O O O P O O Mo O O O O O O Mo O O Mo O O Mo O O O O O O P", "tags": "1101111100111111100001001000011101100010000010000010101010100010111001111112221212212121112122112122222122211121121221121211111222122122111222111111111111111111111111111111111", "positions_angstrom": [[9.697, 2.869, 11.582], [3.133, 10.414, 14.523], [5.498, 1.942, 7.92], [5.529, 7.664, 11.978], [8.292, 2.458, 12.246], [3.655, 7.87, 10.097], [2.543, 6.842, 9.535], [1.734, 5.417, 13.132], [8.62, 5.064, 6.821], [3.021, 6.167, 8.127], [1.9, 0.711, 12.443], [7.017, 4.602, 11.399], [5.028, 8.54, 10.693], [6.864, 3.212, 12.211], [8.357, 5.354, 14.997], [5.717, 4.591, 14.733], [3.573, 7.164, 13.841], [2.45, 4.68, 5.918], [6.457, 4.384, 8.149], [3.416, 8.642, 6.382], [3.221, 0.674, 7.56], [8.242, 5.878, 9.388], [1.993, 8.897, 7.177], [6.089, 3.212, 7.098], [8.46, 6.603, 12.039], [8.752, 9.887, 7.443], [2.376, 6.126, 6.612], [6.188, 8.374, 7.932], [5.011, 3.895, 6.095], [3.821, 1.548, 10.025], [2.687, 4.909, 11.903], [4.908, 1.116, 11.145], [9.232, 0.253, 6.143], [8.34, 5.408, 10.918], [2.689, 1.212, 15.47], [0.744, 7.982, 7.704], [3.233, 3.182, 7.913], [9.786, 8.64, 7.615], [1.127, 7.597, 9.239], [7.53, 5.58, 7.936], [8.826, 3.444, 6.722], [0.48, 1.343, 7.76], [0.002, 1.269, 6.201], [3.533, 9.895, 5.351], [2.235, 5.614, 10.54], [3.462, 3.5, 6.314], [7.404, 2.807, 6.25], [4.726, 8.61, 7.315], [8.807, 0.345, 8.762], [3.287, 2.171, 5.407], [5.973, 6.026, 13.962], [3.953, 1.818, 8.462], [0.231, 2.707, 12.8], [2.821, 0.724, 5.954], [2.578, 3.296, 11.864], [9.991, 2.781, 5.794], [5.98, 2.271, 11.258], [9.069, 2.975, 8.264], [4.821, 6.616, 12.962], [6.768, 6.92, 7.514], [9.789, 1.638, 8.821], [0.836, 6.633, 6.774], [1.768, 2.314, 12.857], [7.237, 9.408, 7.269], [5.373, 10.139, 10.796], [10.193, 1.926, 10.357], [9.62, 4.414, 11.098], [3.229, 7.18, 5.7], [1.272, 0.677, 5.44], [4.227, 5.325, 12.168], [6.32, 3.458, 13.718], [6.136, 8.269, 9.526], [1.02, 5.907, 21.806], [8.776, 5.716, 21.952], [10.363, 8.804, 17.703], [10.151, 5.667, 25.503], [2.094, 5.673, 25.542], [7.662, 3.925, 23.734], [8.536, 0.275, 20.914], [0.946, 0.418, 25.122], [7.59, 4.049, 18.904], [10.189, 3.917, 23.545], [2.096, 9.166, 25.542], [1.772, 8.196, 15.44], [4.896, 5.679, 25.484], [1.049, 10.477, 18.299], [3.527, 9.172, 24.007], [0.92, 3.843, 21.55], [2.471, 6.595, 20.487], [3.345, 9.557, 21.89], [4.898, 2.178, 25.485], [6.172, 9.326, 21.431], [10.188, 7.419, 23.546], [4.937, 7.424, 23.525], [3.947, 2.142, 21.872], [7.784, 1.305, 19.326], [8.779, 5.675, 24.03], [8.98, 9.037, 21.913], [8.779, 2.175, 24.029], [0.947, 7.42, 25.124], [7.664, 7.427, 23.734], [6.187, 0.427, 25.117], [4.896, 9.176, 25.481], [4.269, 3.573, 16.985], [0.948, 3.918, 25.124], [2.408, 0.419, 23.724], [4.936, 3.922, 23.529], [4.179, 4.282, 15.106], [1.842, 6.582, 18.555], [6.298, 2.817, 20.92], [6.189, 3.926, 25.117], [8.591, 2.049, 21.865], [4.022, 6.945, 16.842], [7.336, 5.677, 25.547], [5.136, 0.848, 19.453], [2.411, 3.922, 23.727], [10.152, 9.175, 25.501], [8.127, 4.762, 17.111], [8.002, 6.896, 17.277], [2.098, 2.168, 25.542], [4.226, 7.491, 20.074], [6.189, 7.426, 25.114], [4.791, 3.657, 19.042], [10.331, 10.568, 20.154], [5.509, 7.259, 21.47], [8.045, 4.045, 20.938], [9.421, 6.897, 19.603], [3.528, 2.171, 24.01], [7.339, 2.178, 25.552], [7.661, 0.428, 23.735], [4.552, 3.987, 21.118], [7.336, 9.178, 25.548], [3.527, 5.674, 24.009], [4.793, 10.768, 21.388], [2.408, 7.422, 23.722], [8.779, 9.177, 24.028], [1.228, 8.282, 20.851], [0.552, 3.453, 15.682], [6.239, 4.63, 16.3], [4.935, 0.425, 23.528], [10.156, 2.169, 25.498], [10.187, 0.415, 23.543], [10.077, 7.308, 21.517], [1.478, 10.595, 21.441], [10.218, 7.075, 14.215], [9.592, 0.821, 14.91], [2.449, 7.484, 17.087], [1.681, 7.142, 13.899], [2.326, 2.323, 14.356], [1.229, 1.949, 21.926], [10.236, 4.871, 17.471], [1.019, 4.566, 16.679], [2.305, 0.496, 19.734], [2.244, 3.998, 17.419], [8.892, 8.005, 18.344], [3.81, 1.751, 16.446], [9.932, 3.851, 20.363], [7.73, 8.138, 14.49], [7.928, 9.186, 19.163], [6.043, 2.303, 17.29], [1.416, 0.853, 16.41], [8.508, 6.764, 13.919], [1.342, 8.117, 12.594], [6.266, 5.446, 21.074], [6.247, 2.182, 19.015], [1.49, 5.846, 15.962], [4.294, 1.084, 12.673], [9.944, 1.909, 16.134], [2.583, 4.376, 20.474], [8.501, 2.943, 16.27], [3.884, 5.863, 21.95], [2.545, 9.135, 17.764], [9.921, 1.158, 17.755], [3.494, 9.248, 12.273], [3.201, 10.496, 12.964]]}, "run_times": ["melt and quench of 2 cells with the learned potential PET-MAD, 64 runs (175 atoms): 2,249 to 5,786 s each on 4 vCPUs (AMD EPYC, Intel Xeon).", "r²SCAN relaxation, 127 runs (175 atoms): 171 to 1,363 s each on 16 vCPUs (AMD EPYC, Intel Xeon).", "HSE06 single point, 3 runs (175 atoms): 626 to 751 s each on 16 vCPUs (AMD EPYC).", "r²SCAN relaxation (175 atoms): 1,046 s on 16 vCPUs (Intel Xeon)."]}